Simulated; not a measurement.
{"formula": "CeOs4B4", "space_group": "P4_2/n", "property": "electronic permittivity and Born charges", "method": {"name": "HSE06 perturbation theory, with the ions held, on the structure from r²SCAN", "program": "dft", "known_error": "In our tests of HSE06 on 15 magnetic insulators, beside four in which it gave no value or didn't finish, the electronic permittivity was typically 6% from the measured one, and no crystal's mean error was much over 10%, except in two compounds of Eu, whose values were 20 and 51% too high."}, "notes": ["The values leave out spin–orbit coupling.", "The remaining notes are on the crystal's structure and ground state.", "r²SCAN leaves the 4f electron of trivalent Ce at the Fermi level, which can make an insulator a metal. A partly filled 4f shell has several states in r²SCAN, and a calculation can end in one that is up to 0.1 eV per atom above the lowest.", "In our tests on intermetallic compounds and pnictides of trivalent Ce, HSE06 closed so narrow a gap in about half, and widened it in most others. So the gap in r²SCAN can be too wide as well as too narrow, and the crystal may be a metal.", "r²SCAN can choose the wrong magnetic order, or give one to a crystal that really has none."], "caution": "Some of these results are doubtful; see the notes after them.", "values": {"electronic_permittivity": null, "refractive_index": null, "principal_refractive_indices": null, "birefringence": null, "reflectance_below_the_gap": null, "electronic_polarisability_Å3_per_formula_unit": null, "electronic_permittivity_tensor": null, "born_charges_e": null}, "structure": {"origin_choice": 2, "cell": {"a": 7.551, "c": 3.998}, "sites": [["Ce", "2a", 0.25, 0.25, 0.25], ["Os", "8g", 0.1056, 0.6418, 0.1397], ["B", "8g", 0.0313, 0.9131, 0.1392]], "relaxed_in": "r²SCAN", "starting_structure": "a calculated one from the Materials Project"}, "ground_state": {"method": "r²SCAN", "program": "dft", "energy_above_hull_meV_per_atom": 0, "magnetic_order": "antiferromagnetic"}, "notes_on_the_results": {"notes": ["No permittivity is given. In HSE06 this magnet came out with no gap, or almost none. Its states weren't searched in that functional, so that needn't be the lowest.", "The remaining notes are on the crystal's structure and ground state.", "DFT often gives a metal weak moments that the real one lacks, so this one's may not be real."]}, "run_times": {"this_property": ["HSE06 single point (36 atoms, 3×3×3 k-mesh, spin-polarised): 21 min on 16 vCPUs (AMD EPYC)."]}}